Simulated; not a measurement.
{"formula": "Sr6YAl(BO3)6", "space_group": "R-3", "property": "band gap under pressure", "method": {"name": "r²SCAN, from cells of slightly less and more volume with the shape and atoms relaxed, at 0 K", "program": "dft", "known_error": "In our tests of r²SCAN on nine mostly stiff crystals without moments, the gap's dE/d ln V was on average 1.0 eV from the measured one and its dE/dP 7 meV per GPa, though a soft crystal's error per GPa can be many times that."}, "notes": ["The remaining notes are on the crystal's structure and ground state.", "The gap in r²SCAN is typically 20 to 30% too narrow, by our tests."], "values": {"gap_slope_with_pressure_meV_per_GPa": 94.5, "gap_slope_with_log_volume_eV": -8.63, "least_direct_gap_slope_with_log_volume_eV": -8.75, "hydrostatic_bulk_modulus_GPa": 91.3}, "structure": {"cell": {"a": 12.164, "c": 9.089}, "sites": [["Sr", "18f", 0.042, 0.4725, 0.3045], ["Y", "3a", 0, 0, 0], ["Al", "3b", 0, 0, 0.5], ["B", "18f", 0.0573, 0.1901, 0.244], ["O", "18f", 0.0088, 0.2633, 0.195], ["O", "18f", 0.0312, 0.8701, 0.151], ["O", "18f", 0.0413, 0.1494, 0.3884]], "relaxed_in": "r²SCAN", "starting_structure": "a calculated one from the Materials Cloud three-dimensional crystals database, as copied in the data set Massive Atomic Diversity"}, "ground_state": {"method": "r²SCAN", "program": "dft", "energy_above_hull_meV_per_atom": 0, "band_gap_eV": 5.74, "magnetic_order": "none"}, "notes_on_the_results": {"notes": ["With 2% less and more volume (steps of 0.02 in ln V), and the shape and atoms relaxed, the pressure changes by +1.92 and −1.73 GPa, which is a bulk modulus of 91.3 GPa. Each 1% of volume changes a by 0.40% and c by 0.20%.", "The r²SCAN gap changes by +172 meV when squeezed and by −173 meV when stretched, so dE/d ln V is −8.63 eV and dE/dP is 94.5 meV per GPa.", "The least direct gap changes by +175 meV when squeezed and by −175 meV when stretched, so its dE/d ln V is −8.75 eV and its dE/dP is 95.8 meV per GPa."]}, "run_times": {"this_property": ["r²SCAN relaxation in a fixed cell, 5 runs (32 atoms, 100 k-points): from 13 s (4 steps) to 32 s (6 steps) on 16 vCPUs (AMD EPYC), summing to 96 s.", "r²SCAN single point with band energies, 3 runs (32 atoms, 3×3×3 k-mesh): from 7 s (bands at 16 k-points) to 12 s (bands at 30 k-points) on 16 vCPUs (AMD EPYC), summing to 26 s.", "Together these used 33 vCPU-minutes."]}}